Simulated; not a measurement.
{"series": "Si3H8* → SiH3SiH2SiH2* + H* on NiSi₂(111)", "what_changes": "the layer that covers the face", "about": "These values are gathered from the members' own records, and the series may have further members that aren't given here. A pair of members is compared in the methods that have both. The methods disagree on it if two put it in opposite orders, each by more than any stated margin, and it's otherwise too close to tell if one is within that margin. Signs are counted likewise. A percentage is null where the mean size is within the margin. Agreement between methods doesn't show that they're right.", "quantities": [{"quantity": "the top above the free molecule, in eV", "methods_and_checks": ["Plane-wave PAW DFT. rev-vdW-DF2 made the structures and vibrations, from starts that learned potentials proposed, and r²SCAN+rVV10, optB88-vdW and RPBE are single points on those structures. optB88-vdW is close kin to rev-vdW-DF2, so their agreement shows little. RPBE has no dispersion, so it binds large fragments too weakly, to the slab and to each other. A star marks what is adsorbed. Energies are electronic, with no zero-point energy unless they say so. PET-MAD ran with D3 dispersion. A covered cell keeps its whole layer, and no barrier to getting through that is counted. Against 15 barriers of small molecules on Ru, Rh, Ir and NiAl, derived from measurements (three are those of functionals that match molecular beams, one of them RPBE), the mean absolute error was 0.41 eV (46% of the mean size) in rev-vdW-DF2, 0.50 (55%) in r²SCAN+rVV10, 0.35 (39%) in optB88-vdW and 0.16 (18%) in RPBE. On average rev-vdW-DF2 put the 7 from the gas 0.56 eV (77%) too low, the 5 splittings on the surface 0.29 eV (31%) too low and the 3 recombinations 0.28 eV (22%) too high. In rev-vdW-DF2, 29 differences between them of over 0.2 eV (0.87 on average) were 58% off, and 86% had the right sign. So rev-vdW-DF2 missed our pass mark (0.2 eV and 25%, with differences under 50% off and 85% right in sign). RPBE met it. Trends between faces are barely tested. No measured case had a halogen, a precursor or a large ligand, or was on Mo or a silicide. That check is of clean faces. Among spectators only two values were checked, water's binding among O on Ru and CO's barrier to burning among O on Rh (with 0.44 of a layer, against the measured 0.5), and the mean absolute error was 0.18 eV (20% of the mean size) in rev-vdW-DF2, 0.33 (37%) in r²SCAN+rVV10, 0.18 (21%) in optB88-vdW and 0.27 (30%) in RPBE. These are too few for a pass."], "members": [{"member": "none", "rev-vdW-DF2": 0.21, "r²SCAN+rVV10": 0.2, "optB88-vdW": 0.19, "RPBE": 1.16}, {"member": "PF3*, 2 in the cell, or 1.7 a nm²", "note": "On the lowest proposed path DFT couldn't converge this step's saddle, so the barrier is only an estimate, which may be too high or too low. Its own record lists doubts.", "rev-vdW-DF2": 0.12, "r²SCAN+rVV10": 0.1, "optB88-vdW": 0.06, "RPBE": 0.99}, {"member": "CO*, 9 in the cell, or 7.8 a nm²", "note": "Its own record lists doubts. ", "r²SCAN+rVV10": 0.16, "optB88-vdW": -0.03, "RPBE": 1.64}, {"member": "Cl*, 10 in the cell, or 8.7 a nm²", "note": "Its own record lists doubts. ", "rev-vdW-DF2": 1.21, "r²SCAN+rVV10": 1.27, "optB88-vdW": 1.18, "RPBE": 2.73}, {"member": "Ni*, 18 in the cell, or 15.6 a nm²", "note": "Its own record lists doubts.", "rev-vdW-DF2": -3.06, "r²SCAN+rVV10": -3.64, "optB88-vdW": -2.61, "RPBE": -1.55}, {"member": "Si*, 18 in the cell, or 15.6 a nm²", "note": "Its own record lists doubts.", "rev-vdW-DF2": 0.3, "r²SCAN+rVV10": 0.32, "optB88-vdW": 0.28, "RPBE": 1.23}]}]}